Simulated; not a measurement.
{"title": "P in place of N, by its depth in AlN(000-1)-2×2 with Al adatoms", "sort": "surface segregation", "process": "epitaxy on AlN from the vapour, or its doping, pretreatment or contamination", "equation": "P (deep) + N (shallow) → P (shallow) + N (deep)", "surface": "AlN(000-1)-2×2 with Al adatoms: the face that ends in N, with one adatom over a hollow and one rest atom in each 2×2 unit. It is clean.", "series": [{"series": "surface segregation, as the crystal changes (dopant: P; its sublattice: anion sites; face: (000-1)-2×2 with metal adatoms; cover: none)", "what_changes": "the crystal", "here": "AlN"}, {"series": "surface segregation, as the face changes (dopant: P; its sublattice: anion sites; crystal: AlN; cover: none)", "what_changes": "the face", "here": "(000-1)-2×2 with metal adatoms"}, {"series": "surface segregation, as the dopant changes (its sublattice: anion sites; crystal: AlN; face: (000-1)-2×2 with metal adatoms; cover: none)", "what_changes": "the dopant", "here": "P"}], "method": {"slab": "The slab has 10 atomic layers, and was built at the bulk's r²SCAN+rVV10 lattice constants. Its lowest two layers are held, as is the underside's ending of H on three dangling bonds in four and NH₃ on the fourth. The top's reconstruction and cover were chosen, and weren't tested against others. The dopant was relaxed from the lattice's sites. No other form, such as an interstitial, was searched for. For this record DFT relaxed all but the 45 held atoms of the slab's 144 (Al₆₃PN₆₂H₁₈), in a periodic cell of 10.75 by 10.75 Å at 120° (1.00 nm²) that is 27.5 Å high.", "dft": "Plane-wave PAW DFT in our DFT code, with a cutoff of 510 eV (around which the plane waves fade out), a 2×2 mesh of k-points shifted from Γ by 0.5 and 0.5 of a step, Gaussian smearing of 0.02 eV and a dipole correction. Structures were converged on r²SCAN+rVV10's own forces, to 0.03 eV/Å unless a doubt says otherwise, by our optimiser, in which a learned potential only chooses the next point. Each energy is then a single point with a search for lower electronic states, magnetic ones included. The values in HSE06-D3(BJ), rev-vdW-DF2, RPBE and ωB97M-V are such single points on r²SCAN+rVV10's structures, and not those methods' own minima or saddles. RPBE has no dispersion term, so can put a state that dispersion binds, as it does a large adsorbed molecule, far too high.", "search": "Each slab was relaxed by DFT from the built lattice, with no search for rebuilt forms, so a lower form may exist."}, "known_errors": ["This sort of step missed our check against measurements. Against 6 measured segregation enthalpies on Si(001) and Ge(001), r²SCAN+rVV10 was off by 0.29 eV on average (53% of their mean size), and too low in 4. On the same structures the error was 0.30 eV (53%) in HSE06-D3(BJ), 0.26 eV (47%) in rev-vdW-DF2, 0.28 eV (51%) in RPBE. Of 9 differences over 0.3 eV between those cases, r²SCAN+rVV10 had the right sign in 8, and was off by 0.39 eV (72%) on average. The references are all one laboratory's, from growth that may not have reached equilibrium, and no compound was checked.", "On our structures, mostly of non-metals, VASP's single points repeated 133 of r²SCAN+rVV10's barriers to 0.008 eV on average (1% of their mean size), and 159 reaction energies to 0.012 eV (1%). A finer k-mesh moved such values by under 0.01 eV on average (under 1%), and by 0.17 eV at most.", "Segregation energies can depend more on the k-mesh than that average, where the dopant gives a carrier. A dopant can also give its carrier to the surface's own states, and its energy then needn't have levelled off by the deep reference's layer.", "Energies are electronic ones, extrapolated to no smearing, with no zero-point, thermal or entropy terms and no spin–orbit coupling. They hold for this slab and coverage, and the slab's size wasn't varied for this case."], "values": [{"quantity": "segregation energy to the top atomic layer (a site that bears an adatom)", "definition": "The neutral slab's energy with the P atom there, less that with it in the fifth atomic layer, so it's negative where the shallower site is favoured. There is one P atom to 100 Å² of the face, so neither state is the dilute bulk's. Where a layer has several such sites, the lowest counts.", "eV": {"r²SCAN+rVV10": -2.66, "HSE06-D3(BJ)": -2.55, "rev-vdW-DF2": -2.43, "RPBE": -2.46, "ωB97M-V": -2.67}, "agreement": "The slab's 4 methods with dispersion agree on the sign, and span 0.24 eV, or 9% of r²SCAN+rVV10's value. RPBE, without dispersion, has the same sign as r²SCAN+rVV10."}, {"quantity": "segregation energy to the top atomic layer (a threefold site)", "definition": "As for the value before, at this site.", "eV": {"r²SCAN+rVV10": -1.91, "HSE06-D3(BJ)": -1.83, "rev-vdW-DF2": -1.83, "RPBE": -1.86, "ωB97M-V": -2.0}, "agreement": "The slab's 4 methods with dispersion agree on the sign, and span 0.17 eV, or 9% of r²SCAN+rVV10's value. RPBE, without dispersion, has the same sign as r²SCAN+rVV10."}, {"quantity": "segregation energy to the third atomic layer", "definition": "As for the value before, at this site.", "eV": {"r²SCAN+rVV10": -1.57, "HSE06-D3(BJ)": -1.56, "rev-vdW-DF2": -1.52, "RPBE": -1.53, "ωB97M-V": -1.58}, "agreement": "The slab's 4 methods with dispersion agree on the sign, and span 0.06 eV, or 4% of r²SCAN+rVV10's value. RPBE, without dispersion, has the same sign as r²SCAN+rVV10."}], "states": {"about": "All of these are r²SCAN+rVV10's, unless a key names another method. An atom's number is its place in the cell, and a bonded neighbour is any atom within about 1.3 times the sum of the covalent radii, which at a saddle can be a mere contact. A slab's gap and edges are those of the whole thin slab at its k-points, surface states and underside included, so they aren't the material's own. Those points omit Γ, so they can overstate even the slab's gap, and serve only to compare states. The dipole is the whole cell's, and is positive where its positive end is on top.", "each": [{"state": "P in the top atomic layer (a site that bears an adatom)", "formula": "Al₆₃PN₆₂H₁₈", "forms_relaxed_by_dft": 1, "bonded_neighbours_Å": {"P5": "Al143 2.20, Al15 2.35, Al19 2.42, Al18 2.42"}, "bader_charges_e": {"P5": -2.27}, "gap_eV": {"r²SCAN+rVV10": 1.55, "HSE06-D3(BJ)": 2.17}, "band_edges_from_the_vacuum_eV": {"r²SCAN+rVV10": {"highest_filled": -4.33, "lowest_empty": -2.78}, "HSE06-D3(BJ)": {"highest_filled": -4.69, "lowest_empty": -2.51}}, "dipole_e_Å": 0.99, "positions_Å": "P5 1.76 3.04 19.72; Al15 0.76 1.32 18.47; Al18 3.71 3.06 18.29; Al19 0.79 4.74 18.29; Al143 2.85 4.94 19.89"}, {"state": "P in the top atomic layer (a threefold site)", "formula": "Al₆₃PN₆₂H₁₈", "forms_relaxed_by_dft": 1, "bonded_neighbours_Å": {"P4": "Al13 2.25, Al16 2.25, Al18 2.25"}, "bader_charges_e": {"P4": -2.23}, "gap_eV": {"r²SCAN+rVV10": 1.65, "HSE06-D3(BJ)": 2.27}, "band_edges_from_the_vacuum_eV": {"r²SCAN+rVV10": {"highest_filled": -4.42, "lowest_empty": -2.77}, "HSE06-D3(BJ)": {"highest_filled": -4.77, "lowest_empty": -2.5}}, "dipole_e_Å": 0.94, "positions_Å": "P4 4.48 1.55 19.62; Al13 3.61 0.04 18.19; Al16 6.22 1.55 18.19; Al18 3.61 3.06 18.19"}, {"state": "P in the third atomic layer", "formula": "Al₆₃PN₆₂H₁₈", "forms_relaxed_by_dft": 1, "bonded_neighbours_Å": {"P27": "Al39 2.25, Al37 2.25, Al41 2.25, Al15 2.30"}, "bader_charges_e": {"P27": -2.3}, "gap_eV": {"r²SCAN+rVV10": 1.72, "HSE06-D3(BJ)": 2.32}, "band_edges_from_the_vacuum_eV": {"r²SCAN+rVV10": {"highest_filled": -4.18, "lowest_empty": -2.46}, "HSE06-D3(BJ)": {"highest_filled": -4.5, "lowest_empty": -2.18}}, "dipole_e_Å": 1.08, "positions_Å": "Al15 0.90 1.55 19.03; P27 0.90 1.55 16.73; Al37 1.90 -0.18 15.70; Al39 -1.10 1.55 15.70; Al41 1.90 3.28 15.70"}, {"state": "P in the fifth atomic layer", "formula": "Al₆₃PN₆₂H₁₈", "forms_relaxed_by_dft": 2, "bonded_neighbours_Å": {"P53": "Al63 2.18, Al66 2.19, Al67 2.19, Al41 2.21"}, "bader_charges_e": {"P53": -2.36}, "gap_eV": {"r²SCAN+rVV10": 1.4, "HSE06-D3(BJ)": 1.92}, "band_edges_from_the_vacuum_eV": {"r²SCAN+rVV10": {"highest_filled": -4.02, "lowest_empty": -2.62}, "HSE06-D3(BJ)": {"highest_filled": -4.27, "lowest_empty": -2.35}}, "dipole_e_Å": 1.01, "positions_Å": "Al41 1.79 3.10 16.18; P53 1.78 3.09 13.97; Al63 0.77 1.33 13.17; Al66 3.83 3.11 13.19; Al67 0.78 4.88 13.19"}]}, "run_times": ["r²SCAN+rVV10 relaxation in our DFT code, with the learned potential PET-MAD choosing the steps, 5 runs (144 atoms): 115 to 225 s each on 16 vCPUs (Intel Xeon).", "r²SCAN+rVV10 single point in our DFT code, with a search for lower electronic states, 5 runs (144 atoms): 93 to 263 s each on 16 vCPUs (AMD EPYC, Intel Xeon).", "rev-vdW-DF2 single point in our DFT code, with a search for lower electronic states, 4 runs (144 atoms): 49 to 90 s each on 16 vCPUs (AMD EPYC, Intel Xeon).", "RPBE single point in our DFT code, with a search for lower electronic states, 4 runs (144 atoms): 51 to 147 s each on 16 vCPUs (AMD EPYC, Intel Xeon).", "HSE06-D3(BJ) single point in our DFT code, with a search for lower electronic states, 4 runs (144 atoms): 19 to 27 s each on one H100.", "ωB97M-V single point in our DFT code, with a search for lower electronic states, 4 runs (144 atoms): 36 to 40 s each on one H100."]}